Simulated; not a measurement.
{"material": "amorphous SiO₂/largely crystalline HfO₂ with an oxide layer of 75% Sc and 25% Ba", "family": "dipole layers between amorphous silica and largely crystalline hafnia", "design": {"dopant": "Ba", "codopant": "Sc", "share": 75}, "added_cations_1e14_per_cm2": {"Ba": 1.81, "Sc": 5.44}, "method": "Learned potentials made this structure. NEP89 quenched the two films, and PET-MAD relaxed them, and then, with every mass set to 25 u, melted the middle of the stack at 5000 K, held it at 3200 K for 4.5 ps, cooled it to 1400 K in 9 ps and then to 100 K, and relaxed it. r²SCAN at 500 eV (PAW, Γ point, dipole correction) then relaxed it for up to 12 steps, towards 0.12 eV/Å. Atoms tagged 0 stayed where the potentials put them, and those tagged 2 moved as one body. The undoped stacks' and crystalline oxides' values were calculated beforehand in the DFT code, with the same PAW files. A threshold shift is the vacuum step of a blank, which is the same stack with a layer of HfO₂, less this stack's.", "check_against_measurements": "This method missed its check: for six elements, differences between mean shifts were 0.32 V off, where 0.25 was allowed and predicting no change gives 0.44. That supports a large change's direction, and not its size. The other quantities are unchecked. No measured shift was compared for Ba. Measured with Sc alone, in other stacks: −0.05 V for a whole film of its oxide, with fixed charge taken out (Adachi et al., ECS Transactions 11(4), 157, 2007).", "limits": "There is no silicon channel, gate metal or fixed charge, and the layer was put at the interface by hand. The potentials have no explicit long-range electrostatics. PET-MAD's energies favour large dipoles more than r²SCAN's do, so it probably exaggerates differences between layers. The slab's free faces can set its gap. The melt's height is fixed by an assumed volume for each oxide, which the added thickness mostly repeats.", "note": "This is one small glass. Its step scatters from glass to glass by 0.6 to 1.2 V, depending on the layer, so only the mean of many is a prediction. A state's shares are as the DFT code divides it among the atoms, and another division would give other shares.", "zero_of_the_shifts": "The blank only adds HfO₂ to HfO₂, which should shift nothing, yet its vacuum step lies 0.26 ± 0.05 V from that of the stack with no layer, for an unknown cause. So the zero of these shifts is unsure by about that much, and those from the blank were mostly more negative than the measured ones.", "threshold_shift_of_all_cells_V": {"mean": -0.555, "standard_error": 0.081, "cells": 128, "mean_from_the_stack_with_no_layer": -0.291}, "r2SCAN": {"vacuum_step_hafnia_less_silica_eV": -0.193, "slab_gap_eV": 4.183, "highest_filled_state_shares": {"Si": 0.0, "O": 0.95, "Hf": 0.04, "Sc": 0.0, "Ba": 0.0}, "lowest_empty_state_shares": {"Si": 0.07, "O": 0.49, "Hf": 0.05, "Sc": 0.35, "Ba": 0.05}, "threshold_shift_V": -1.828, "largest_force_left_eV_per_angstrom": 0.105, "dopants": {"Ba": {"effective_coordination_number": 5.29, "oxygen_bond_angstrom": 2.706, "share_of_its_oxygens_on_Si": 0.67, "share_of_its_oxygens_on_Hf": 0.42}, "Sc": {"effective_coordination_number": 4.62, "oxygen_bond_angstrom": 2.056, "share_of_its_oxygens_on_Si": 0.5, "share_of_its_oxygens_on_Hf": 0.54}}, "Si_O_Si_bridges": 41, "oxygens_on_one_Si": 14, "O_O_bonds": 0}, "structure_from_the_learned_potentials": {"cell_angstrom": [10.5, 10.5, 29.0], "elements": "Si O O Si O O Si O O O O O O O O O O O Si Si O Si O O O O Si Si O O Si O O Si Si O Si O Si Si O O O O Si Si O O O O O O O Si Si O O O Si Si Si O O Si O O O Si O O O Si O Hf Hf O Hf O O O Hf O O Hf O O O O O O Hf Hf Hf O O O O Hf O Hf Hf O O Hf Hf O O Hf O Hf Hf O Hf O Hf O Hf O O O O O Hf O O Hf O O O Hf O O O O O O O O O O O Hf O Hf Sc Ba O O Sc Sc O O O Sc O O O O Sc Sc O O Ba", "tags": "1101100101110010011011110110010001000101000001111001001000110110100010101112221221122122211212112222111212211222211211112211221211212112212211121111111111111111111", "positions_angstrom": [[4.068, 7.814, 14.604], [3.354, 6.633, 9.829], [6.627, 9.704, 5.435], [0.214, 1.183, 11.282], [9.241, 5.971, 11.985], [6.718, 4.893, 7.629], [4.509, 2.993, 8.342], [5.86, 2.96, 9.277], [7.6, 8.615, 7.727], [1.083, 4.24, 13.418], [6.933, 2.799, 14.896], [9.164, 9.122, 9.905], [5.556, 5.339, 5.292], [1.045, 4.351, 5.952], [4.312, 10.02, 9.944], [8.348, 3.036, 8.292], [1.243, 9.675, 5.566], [7.548, 4.544, 10.321], [2.6, 7.464, 11.002], [0.204, 8.68, 6.342], [4.416, 6.397, 13.928], [5.794, 10.244, 13.709], [3.438, 3.656, 12.834], [1.374, 8.309, 10.302], [4.457, 6.346, 7.411], [9.692, 0.368, 12.185], [5.174, 9.071, 10.932], [7.862, 9.688, 6.512], [9.864, 2.401, 6.255], [10.06, 4.959, 9.632], [4.021, 10.445, 8.452], [7.293, 3.114, 5.844], [2.915, 6.08, 5.318], [0.437, 3.618, 9.757], [3.371, 5.82, 8.474], [4.822, 3.277, 6.762], [7.117, 3.914, 8.872], [0.724, 0.245, 10.033], [1.555, 5.878, 6.208], [8.231, 2.226, 15.689], [3.652, 4.265, 8.891], [3.831, 10.454, 5.331], [1.917, 5.953, 7.789], [3.85, 1.557, 8.541], [6.113, 4.17, 6.29], [1.936, 3.405, 12.275], [6.453, 8.484, 10.121], [7.6, 9.072, 17.829], [5.868, 9.914, 12.127], [1.891, 1.73, 6.184], [5.171, 9.845, 7.47], [1.695, 3.929, 10.749], [8.015, 0.734, 7.0], [0.844, 2.901, 6.689], [8.845, 5.623, 10.48], [9.223, 9.119, 5.834], [2.683, 10.059, 7.616], [0.941, 3.118, 8.302], [0.277, 9.254, 9.545], [7.87, 8.308, 9.306], [2.395, 0.167, 6.129], [2.761, 8.63, 14.1], [3.971, 8.201, 11.581], [8.362, 2.306, 6.821], [1.43, 1.826, 12.233], [4.749, 7.971, 5.412], [0.517, 7.113, 5.951], [4.431, 6.442, 5.797], [8.297, 6.777, 9.496], [0.293, 8.938, 7.949], [10.059, 2.488, 10.541], [5.069, 9.499, 5.871], [1.954, 10.487, 16.076], [6.169, 2.095, 19.58], [9.046, 0.242, 18.346], [3.646, 9.091, 21.889], [4.764, 7.343, 22.178], [6.129, 0.34, 23.65], [10.25, 7.333, 20.066], [3.645, 5.597, 21.889], [4.761, 0.342, 22.175], [10.29, 3.843, 20.002], [10.328, 5.671, 18.086], [7.427, 9.086, 23.278], [3.646, 2.094, 21.887], [5.406, 2.696, 17.786], [8.897, 5.589, 21.89], [6.173, 2.086, 21.692], [8.571, 0.336, 23.7], [3.672, 7.496, 16.151], [1.548, 8.449, 15.644], [2.178, 9.09, 23.282], [1.19, 5.562, 19.574], [3.322, 3.844, 23.702], [8.994, 3.483, 16.37], [4.96, 3.829, 20.035], [8.571, 3.834, 23.699], [4.761, 3.845, 22.175], [8.576, 7.338, 23.706], [7.424, 2.085, 23.276], [3.206, 0.065, 17.617], [10.154, 9.063, 18.041], [4.829, 0.551, 16.475], [2.176, 2.092, 23.278], [3.726, 7.23, 18.276], [0.88, 3.842, 23.651], [8.898, 9.086, 21.889], [1.071, 8.956, 19.564], [4.935, 9.045, 17.983], [10.015, 7.338, 22.181], [10.011, 3.837, 22.176], [0.927, 9.081, 21.698], [7.426, 5.587, 23.278], [10.24, 0.277, 20.056], [6.26, 9.112, 19.576], [3.328, 7.344, 23.708], [1.191, 2.023, 19.55], [3.665, 3.788, 15.875], [10.218, 1.977, 18.11], [7.504, 0.469, 19.57], [6.174, 9.084, 21.694], [6.134, 7.338, 23.652], [3.742, 3.913, 18.216], [10.335, 8.683, 14.624], [6.13, 3.841, 23.65], [2.176, 5.593, 23.281], [2.213, 8.674, 17.774], [0.923, 2.086, 21.694], [7.749, 1.085, 16.826], [9.09, 4.086, 18.284], [6.174, 5.588, 21.693], [7.273, 10.181, 14.423], [0.924, 5.586, 21.696], [2.289, 3.772, 19.718], [2.526, 5.562, 17.965], [3.322, 0.344, 23.7], [8.896, 2.085, 21.886], [5.026, 0.38, 20.019], [0.884, 7.337, 23.657], [0.88, 0.342, 23.651], [7.531, 3.642, 19.534], [6.418, 5.599, 19.537], [4.982, 7.371, 19.997], [10.012, 0.336, 22.176], [6.37, 9.825, 16.445], [1.106, 2.437, 15.676], [5.041, 5.61, 18.083], [2.204, 0.188, 19.458], [8.928, 7.334, 18.486], [5.146, 2.369, 15.757], [5.076, 1.162, 13.877], [2.311, 7.301, 19.829], [1.906, 6.6, 12.15], [9.252, 10.192, 13.94], [7.815, 5.669, 18.052], [5.286, 8.931, 14.611], [7.46, 7.419, 19.837], [1.41, 6.374, 14.992], [3.01, 5.121, 14.454], [0.38, 6.205, 13.263], [9.386, 1.444, 14.845], [2.622, 2.09, 17.873], [5.879, 3.099, 12.322]]}, "structure_after_r2SCAN": {"cell_angstrom": [10.5, 10.5, 29.0], "elements": "Si O O Si O O Si O O O O O O O O O O O Si Si O Si O O O O Si Si O O Si O O Si Si O Si O Si Si O O O O Si Si O O O O O O O Si Si O O O Si Si Si O O Si O O O Si O O O Si O Hf Hf O Hf O O O Hf O O Hf O O O O O O Hf Hf Hf O O O O Hf O Hf Hf O O Hf Hf O O Hf O Hf Hf O Hf O Hf O Hf O O O O O Hf O O Hf O O O Hf O O O O O O O O O O O Hf O Hf Sc Ba O O Sc Sc O O O Sc O O O O Sc Sc O O Ba", "tags": "1101100101110010011011110110010001000101000001111001001000110110100010101112221221122122211212112222111212211222211211112211221211212112212211121111111111111111111", "positions_angstrom": [[3.858, 7.745, 14.486], [3.363, 6.645, 9.816], [6.627, 9.704, 5.435], [0.181, 1.142, 11.257], [9.136, 5.998, 11.953], [6.718, 4.893, 7.629], [4.509, 2.993, 8.342], [5.866, 2.948, 9.254], [7.6, 8.615, 7.727], [0.988, 4.192, 13.348], [6.693, 2.701, 14.796], [9.145, 9.066, 9.905], [5.556, 5.339, 5.292], [1.045, 4.351, 5.952], [4.294, 9.978, 9.926], [8.348, 3.036, 8.292], [1.243, 9.675, 5.566], [7.532, 4.531, 10.315], [2.566, 7.426, 10.998], [0.204, 8.68, 6.342], [4.235, 6.33, 13.83], [5.622, 10.181, 13.628], [3.368, 3.613, 12.832], [1.358, 8.284, 10.286], [4.457, 6.346, 7.411], [9.662, 0.306, 12.135], [5.142, 9.006, 10.899], [7.862, 9.688, 6.512], [9.864, 2.401, 6.255], [10.054, 4.937, 9.651], [4.021, 10.445, 8.452], [7.293, 3.114, 5.844], [2.915, 6.08, 5.318], [0.418, 3.586, 9.758], [3.371, 5.82, 8.474], [4.822, 3.277, 6.762], [7.117, 3.914, 8.872], [0.7, 0.219, 10.004], [1.555, 5.878, 6.208], [7.991, 2.112, 15.576], [3.652, 4.265, 8.891], [3.831, 10.454, 5.331], [1.917, 5.953, 7.789], [3.85, 1.557, 8.541], [6.113, 4.17, 6.29], [1.886, 3.354, 12.253], [6.416, 8.4, 10.087], [7.332, 8.949, 17.72], [5.852, 9.862, 12.06], [1.891, 1.73, 6.184], [5.171, 9.845, 7.47], [1.693, 3.867, 10.72], [8.015, 0.734, 7.0], [0.844, 2.901, 6.689], [8.814, 5.61, 10.451], [9.223, 9.119, 5.834], [2.683, 10.059, 7.616], [0.941, 3.118, 8.302], [0.255, 9.225, 9.548], [7.848, 8.266, 9.295], [2.395, 0.167, 6.129], [2.551, 8.566, 13.985], [3.931, 8.174, 11.583], [8.362, 2.306, 6.821], [1.392, 1.772, 12.206], [4.749, 7.971, 5.412], [0.517, 7.113, 5.951], [4.431, 6.442, 5.797], [8.289, 6.733, 9.421], [0.293, 8.938, 7.949], [10.028, 2.453, 10.519], [5.069, 9.499, 5.871], [1.763, 10.406, 15.991], [5.862, 1.97, 19.454], [8.759, 0.119, 18.23], [3.297, 8.963, 21.748], [4.415, 7.215, 22.036], [5.78, 0.212, 23.509], [9.932, 7.213, 19.919], [3.296, 5.468, 21.748], [4.412, 0.214, 22.034], [9.969, 3.717, 19.865], [10.036, 5.539, 17.943], [7.078, 8.957, 23.137], [3.297, 1.966, 21.746], [5.13, 2.592, 17.655], [8.548, 5.461, 21.748], [5.824, 1.958, 21.55], [8.222, 0.208, 23.559], [3.44, 7.403, 16.025], [1.35, 8.402, 15.556], [1.83, 8.962, 23.141], [0.882, 5.444, 19.443], [2.973, 3.716, 23.56], [8.746, 3.376, 16.242], [4.64, 3.701, 19.899], [8.222, 3.706, 23.558], [4.412, 3.716, 22.034], [8.227, 7.21, 23.565], [7.075, 1.957, 23.135], [2.976, -0.042, 17.574], [9.883, 8.954, 17.883], [4.576, 0.446, 16.379], [1.827, 1.964, 23.136], [3.44, 7.104, 18.159], [0.531, 3.714, 23.51], [8.549, 8.957, 21.747], [0.765, 8.828, 19.436], [4.669, 8.92, 17.859], [9.666, 7.209, 22.04], [9.662, 3.709, 22.035], [0.578, 8.953, 21.557], [7.077, 5.458, 23.137], [9.909, 0.141, 19.925], [5.97, 8.982, 19.454], [2.979, 7.216, 23.567], [0.892, 1.909, 19.432], [3.398, 3.672, 15.809], [9.94, 1.843, 17.979], [7.182, 0.348, 19.427], [5.826, 8.956, 21.553], [5.785, 7.21, 23.51], [3.448, 3.797, 18.102], [10.149, 8.614, 14.515], [5.781, 3.712, 23.508], [1.827, 5.464, 23.14], [1.958, 8.568, 17.666], [0.574, 1.958, 21.552], [7.493, 0.989, 16.708], [8.79, 3.968, 18.16], [5.825, 5.459, 21.552], [7.074, 10.116, 14.38], [0.575, 5.458, 21.554], [1.971, 3.662, 19.592], [2.239, 5.447, 17.837], [2.973, 0.215, 23.559], [8.546, 1.957, 21.744], [4.681, 0.261, 19.841], [0.536, 7.209, 23.515], [0.531, 0.214, 23.51], [7.22, 3.514, 19.394], [6.12, 5.468, 19.406], [4.671, 7.249, 19.865], [9.663, 0.208, 22.035], [6.105, 9.713, 16.35], [0.869, 2.315, 15.573], [4.76, 5.493, 17.952], [1.88, 0.064, 19.362], [8.626, 7.213, 18.341], [4.881, 2.262, 15.653], [4.869, 1.076, 13.761], [2.002, 7.18, 19.703], [1.838, 6.524, 12.083], [9.042, 10.085, 13.826], [7.52, 5.544, 17.926], [5.079, 8.859, 14.494], [7.156, 7.289, 19.706], [1.22, 6.318, 14.918], [2.833, 5.067, 14.433], [0.281, 6.177, 13.194], [9.144, 1.348, 14.714], [2.361, 1.964, 17.792], [5.801, 3.121, 12.334]]}, "run_times": ["melt and quench of 2 cells with the learned potential PET-MAD, 64 runs (163 atoms): 2,089 to 5,390 s each on 4 vCPUs (AMD EPYC, Intel Xeon).", "r²SCAN relaxation, 128 runs (163 atoms): 116 to 1,160 s each on 16 vCPUs (AMD EPYC, Intel Xeon).", "HSE06 single point, 4 runs (163 atoms): 442 to 1,558 s each on 16 vCPUs (AMD EPYC, Intel Xeon)."]}